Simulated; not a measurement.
{"formula": "NbMnPd2", "space_group": "P4/mmm", "property": "Bader charges", "method": {"name": "r²SCAN, with Bader's analysis of the density", "program": "our DFT code", "known_error": "In our tests on over 100 crystals, our DFT code's and VASP's mean charges of an element differed by 0.01 e in the median, and by about 0.3 e at most, in perchlorates, where our DFT code's match a calculation with all the electrons."}, "notes": ["A Bader charge is not an oxidation state: in a salt it's usually smaller, and in an alloy it also counts how the atoms share the space.", "Our own script averages the atoms' charges, and gives any maximum of the density on a bond between two like atoms of a non-metal or metalloid to those atoms.", "Electrons between the atoms, as in an electride, count as an atom's unless the density has a maximum there.", "The remaining notes are on the crystal's structure and ground state.", "r²SCAN can give a metal moments that are too large, or that the real one lacks, and can choose the wrong order."], "values": {"mean_charges_e": {"Nb": 1.1, "Mn": 0.48, "Pd": -0.79}, "mean_basin_volumes_Å3": {"Nb": 14.1, "Mn": 11.9, "Pd": 17.4}}, "structure": {"cell": {"a": 3.917, "c": 3.963}, "sites": [["Nb", "1a", 0, 0, 0], ["Mn", "1c", 0.5, 0.5, 0], ["Pd", "2e", 0, 0.5, 0.5]], "relaxed_in": "r²SCAN", "starting_structure": "a calculated one from the Alexandria database"}, "ground_state": {"method": "r²SCAN", "program": "our DFT code", "energy_above_hull_meV_per_atom": 139, "magnetic_order": "ferrimagnetic"}, "run_times": {"this_property": ["Our DFT code, r²SCAN single point with Bader charges (4 atoms, 3,528 k-points, spin-polarised): 2.2 min on 4 vCPUs (Intel Xeon)."]}}